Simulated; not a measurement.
{"formula": "RbAgI2", "space_group": "Cmcm", "property": "relaxed structure and formation energy", "method": {"name": "r²SCAN+rVV10", "program": "our DFT code"}, "notes": ["A learned potential took the relaxation's first steps, and DFT finished it. No distortion of lower symmetry was looked for, except any that an order of spins or orbitals brings, so the crystal may be unstable against one.", "The values with spin–orbit coupling rest on a further run, with no atom moved. All the others leave it out. In our tests on six compounds, our DFT code and VASP differed by 0.01 eV per atom on average in the coupling's effect on the formation energy.", "The hull is built from a list of measured and predicted phases of these elements, in the same method. Most of those were relaxed by a learned potential and then loosely by DFT, which in a few left the potential's cell as it was.", "In our tests the cohesive energies of 22 transition metals missed by 0.4 eV per atom on average, and a compound carries its elements' errors in proportion.", "A label such as I1 counts that element's sites, in the structure's order.", "The formation energy is relative to bcc Rb, fcc Ag and solid I₂.", "r²SCAN+rVV10 puts Cu's and Ag's filled d levels too high, so such a compound's gap is typically 1 to 2 eV too narrow, and can close.", "With spin–orbit coupling a gap in r²SCAN+rVV10 is usually too narrow, so it needn't be nearer the real one than the gap without."], "values": {"formation_energy_eV_per_atom": -0.981, "energy_above_hull_meV_per_atom": 23, "cohesive_energy_eV_per_atom": 2.71, "band_gap_eV": 2.47, "gap_is_direct": true, "least_direct_gap_eV": 2.47, "density_g_per_cm3": 4.67, "volume_Å3_per_atom": 39.79, "magnetic_order": "none", "formation_energy_with_spin_orbit_eV_per_atom": -0.967, "band_gap_with_spin_orbit_eV": 2.32, "least_direct_gap_with_spin_orbit_eV": 2.32, "dimensions_of_bonding": 3, "is_polar": false, "nearest_neighbours_Å": {"Ag–I": 2.8, "Rb–I": 3.64}, "neighbours": {"Rb": "8 I (2 at 3.64, 4 at 3.66 and 2 at 4.44 Å) and 1 Ag at 4.18 Å [1 more I at 5.28 Å]", "Ag": "4 I (2 at 2.80 and 2 at 2.87 Å) [AgI₄ tetrahedron, angles 92 to 118°]", "I1": "2 Ag at 2.87 Å (180° apart) and 4 Rb at 3.66 Å", "I2": "2 Ag at 2.80 Å (118° apart) and 4 Rb (2 at 3.64 and 2 at 4.44 Å)"}, "lowest_mixture_of_other_formulas": [{"formula": "Rb2AgI3", "space_group": "Pnma", "share_of_atoms": 0.75, "formation_energy_eV_per_atom": -1.249, "structure_is_from": "the Materials Project"}, {"formula": "AgI", "space_group": "P6_3mc", "share_of_atoms": 0.25, "formation_energy_eV_per_atom": -0.269, "structure_is_from": "the Materials Project"}], "energy_above_that_mixture_meV_per_atom": 23}, "structure": {"cell": {"a": 4.796, "b": 16.028, "c": 8.281}, "sites": [["Rb", "4c", 0, 0.3852, 0.25], ["Ag", "4c", 0, 0.1244, 0.25], ["I", "4a", 0, 0, 0], ["I", "4c", 0, 0.7144, 0.25]], "relaxed_in": "r²SCAN+rVV10", "before_relaxation": {"source": "a calculated one, made by putting other elements into a structure from the Materials Project or the Crystallography Open Database and relaxing it with the learned potential PET-OMat", "space_group": "Cmcm", "cell": {"a": 4.839, "b": 16.43, "c": 8.707}, "sites": [["Rb", "4c", 0, 0.3846, 0.25], ["Ag", "4c", 0, 0.1186, 0.25], ["I", "4a", 0, 0, 0], ["I", "4c", 0, 0.7083, 0.25]]}}, "notes_on_the_results": {"notes": ["Through its 4 I, Ag shares corners with 4 Ag (Ag–I–Ag 118 to 180°). That count leaves out Rb.", "Another structure of this formula, one from Alexandria in space group Pnma, lies 2 meV per atom above the crystal, which counts as a tie, and has nearly the same volume.", "No moments survive from a start with parallel spins.", "The band gap is direct, at Γ. The valence bands are as high at the zone-boundary point k = (0, 1, 0), to within 0.01 eV. Here k is in the reciprocal axes of the conventional cell."], "on_the_method": {"known_error": "On compounds with a large volume per atom in our tests, it missed measured formation enthalpies by 0.06 eV per atom and volumes by 1.7% on average. Its competing phases and elements may have used any of our builds. Put on one zero, their energies agreed within 0.13 meV per atom in nine of ten, but about one magnetic run in fifty ended in another state."}}, "run_times": {"relaxation_and_ground_state": ["Our DFT code, r²SCAN+rVV10 single point, 2 runs (8 atoms): 13 s (24 k-points) and 21 s (45 k-points, spin-polarised) on 4 vCPUs (Intel Xeon).", "Our DFT code, r²SCAN+rVV10 relaxation (8 atoms, 45 k-points, 5 steps): 28 s on 4 vCPUs (Intel Xeon).", "Our DFT code, r²SCAN+rVV10 relaxation (8 atoms, 144 k-points, 4 steps): 8 s on 16 vCPUs (Intel Xeon).", "Our DFT code, r²SCAN+rVV10 single point with band energies, 2 runs (8 atoms, 45 k-points): 10 s (bands at 8 k-points) and 36 s (bands at 48 k-points) on 4 vCPUs (Intel Xeon).", "Our DFT code, r²SCAN+rVV10+SOC single point with band energies, 2 runs (8 atoms, 24 k-points): 10 s (with a search for the band edges over many further k-points) and 12 s (bands at 10 k-points) on 16 vCPUs (Intel Xeon).", "Together these used 15 vCPU-minutes."]}}